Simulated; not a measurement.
{"formula": "HgCl", "space_group": "I4/mmm", "property": "relaxed structure and ground state", "method": {"name": "r²SCAN+D4", "program": "dft", "in_general": "The crystal is relaxed with density functional theory in a plane-wave PAW code, using r²SCAN+D4, with spin. That is r²SCAN, a meta-GGA functional, with the D4 correction for dispersion forces. DFT starts from a learned potential's guess (PET-MAD or PET-OMat) where that lies near the starting structure, and from the starting structure too where the guess goes far. A few collinear magnetic orders are tried wherever a moment survives, and the relaxation keeps the starting symmetry unless such an order lowers it. All this is at 0 K, for perfectly ordered crystals, without zero-point energy, spin–orbit coupling or a Hubbard U. D4 adds an attraction between pairs of atoms, whose strength goes by their elements, their numbers of neighbours and their estimated charges, and a term for triples. For many elements the pairs' strength can change abruptly with the number of neighbours, which put steps of up to 40 meV per atom in the energies of their measured crystals as we scaled the cells. Such steps turned up with Be, Na, Mg, K, Ca, Cr, Mn, Fe, Co, Ni, Rb, Sr, Tc, Ru, Pd, In, Sn, Cs, Ba, Eu, Re, Os, Tl and Pb, though seldom with some of them. Smaller ones, of up to about 7 meV per atom, also turned up with some of the other elements, most often Mo and W."}, "values": {"volume_Å3_per_atom": 27.45, "density_g_per_cm3": 7.14, "formation_energy_eV_per_atom": -0.739, "band_gap_eV": 2.81, "least_direct_gap_eV": 3.44, "magnetic_order": "none"}, "structure": {"cell": {"a": 4.465, "c": 11.014}, "sites": [["Hg", "4e", 0, 0, 0.1162], ["Cl", "4e", 0, 0, 0.3383]], "relaxed_in": "r²SCAN+D4", "starting_structure": "a measured one from the Crystallography Open Database", "before_relaxation": {"space_group": "I4/mmm", "cell": {"a": 4.479, "c": 10.905}, "sites": [["Hg", "4e", 0, 0, 0.119], ["Cl", "4e", 0, 0, 0.3356]]}}, "measured": ["Measured at an unlisted temperature: a = 4.479 Å and c = 10.905 Å (Calos et al., Zeitschrift für Kristallographie 187, 305, 1989; COD 9008395). The relaxed volume is 0.4% larger. In the measured cell, the relaxed fractional coordinates put every atom within 0.04 Å of its measured place."], "notes_on_the_results": {"notes": ["Relaxed HgCl: space group I4/mmm, 4 atoms in the primitive cell, 27.45 Å³ per atom, 7.14 g/cm³", "Neighbours: Hg has 5 Cl (1 at 2.45 and 4 at 3.20 Å) and 1 Hg at 2.56 Å. Cl has 5 Hg (1 at 2.45 and 4 at 3.20 Å).", "The strongest bonds, judged by their lengths, form separate Hg₂Cl₂ groups, and the shortest contact between those is Hg–Cl at 3.20 Å.", "Formation energy: −0.739 eV per atom, from solid Hg (space group R-3m) and Cl₂ molecules.", "Magnetism: no moments survive from a start with parallel spins.", "Band gap (r²SCAN+D4): 2.81 eV, indirect, from the zone-boundary point k = (0.5, 0, 0.5) to a point near k = (0.02, 0.02, 0.64). The least direct gap is 3.44 eV, at a point near k = (0, 0, 0.85). Here k is in the reciprocal axes of the conventional cell."]}, "run_times": {"this_calculation": ["r²SCAN+D4 single point (4 atoms, 75 k-points, spin-polarised): 9 s on 4 vCPUs (Intel Xeon).", "r²SCAN+D4 relaxation, 2 runs (4 atoms): 8 s (400 k-points, 2 steps) and 40 s (75 k-points, 10 steps) on 4 vCPUs (Intel Xeon).", "r²SCAN+D4 single point with band energies, 3 runs (4 atoms, 75 k-points): from 3 s (bands at 21 k-points) to 9 s (bands at 17 k-points) on 4 vCPUs, summing to 21 s.", "Together these used 5.2 vCPU-minutes."]}}